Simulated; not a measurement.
{"formula": "AgAuNb2S4", "space_group": "P-3m1", "property": "plasma frequency and Fermi velocity", "method": {"name": "r²SCAN", "program": "The DFT code and BoltzTraP2 26.3.1", "known_error": "In our tests on 28 metals, its plasma frequencies missed the measured ones by 13% in the median and were mostly too high, most of all in the magnets Fe and FeSn, at 1.7 and 2.6 times the measured."}, "notes": ["BoltzTraP2 interpolated the bands from 422 irreducible k-points. The sums over the Fermi surface are at 300 K, without spin–orbit coupling. The plasma frequency is Drude's, unscreened. All electrons are taken to have one mean free path λ, which isn't calculated. Correlations that make electrons heavier are left out.", "The remaining notes are on the crystal's structure and ground state.", "r²SCAN puts Cu's and Ag's filled d levels too high, so such a compound's gap is typically 0.6 to 1.1 eV too narrow, and can close."], "caution": "Some of these results are doubtful; see the notes after them.", "structure": {"cell": {"a": 3.35, "c": 15.596}, "sites": [["Ag", "1a", 0, 0, 0], ["Au", "1b", 0, 0, 0.5], ["Nb", "2d", "1/3", "2/3", 0.2524], ["S", "2c", 0, 0, 0.1534], ["S", "2c", 0, 0, 0.3512]], "relaxed_in": "r²SCAN", "starting_structure": "a calculated one from the Open Quantum Materials Database"}, "values": {"plasma_frequency_eV": 0.66, "rms_fermi_velocity_1e5_m_per_s": 2.27, "resistivity_times_mean_free_path_1e-16_ohm_m2": 282, "lowest_plasma_frequency_eV": 0.63, "highest_plasma_frequency_eV": 0.68, "resistivity_times_mean_free_path_along_best_axis_1e-16_ohm_m2": 249, "resistivity_times_mean_free_path_along_worst_axis_1e-16_ohm_m2": 384}, "ground_state": {"method": "r²SCAN", "program": "dft", "energy_above_hull_meV_per_atom": 0, "magnetic_order": "none"}, "notes_on_the_results": {"notes": ["The plasma frequency is 0.68 eV in the ab plane and 0.63 along c, with a root mean square of 0.66. On their own k-mesh, these sums have 0.061 states per eV and atom at the Fermi level.", "The resistivity times λ is 249 × 10⁻¹⁶ Ω m² in the ab plane and 384 along c, with a harmonic mean of 282.", "In this method it has few carriers, whose number rests on a slight overlap of the bands, so these figures are only rough."]}, "run_times": {"this_property": ["r²SCAN single point with band energies (8 atoms, 288 k-points, bands at 62 k-points): 19 s on 4 vCPUs (Intel Xeon).", "r²SCAN single point with band energies, 4 runs (8 atoms, 288 k-points): from 8 s (bands at 182 k-points) to 15 s (bands at 422 k-points) on 16 vCPUs, summing to 45 s.", "BoltzTraP2, band interpolation and Boltzmann transport, 3 runs (8 atoms, 3 bands): from 2 s (62 irreducible k-points) to 3 s (422 irreducible k-points) on 4 vCPUs (AMD EPYC), summing to 7 s.", "Together these used 14 vCPU-minutes."]}}